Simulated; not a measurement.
{"subject": "Diffusion of one Cr adatom on Zn(0001)", "series": ["Adatoms on Zn(0001), in which the adatom changes", "Cr adatoms on metals' close-packed faces, in which the substrate's metal changes"], "substrate": "The cell has Zn₆₄ and one adatom, in 10.38 × 10.38 Å at 60°, and is 22.8 Å high. It was cut from the hcp crystal (a = 2.594 Å in r²SCAN+rVV10, and r²SCAN+rVV10's c/a of 1.881), with close-packed rows along x, and its lowest 32 atoms are held. The clean slab was relaxed in each semilocal method, also from one random shake, which found nothing lower by over 0.02 eV. No other reconstruction was tried, whatever the real face does.", "method": {"r²SCAN+rVV10": "Plane-wave PAW in the DFT code, with a cutoff of 510 eV (the middle of a smooth one), 3 × 3 k-points centred on Γ, Gaussian smearing of 0.15 eV extrapolated to zero, and a dipole correction. Spin is collinear, with a free moment. Each site and saddle is converged to 0.03 eV/Å on DFT's own forces, and each saddle's DFT curvature along its path is negative or nearly zero, unless a doubt says otherwise. Forces had an SCF tolerance of 1e-6 eV an atom, which is looser than the default. Each energy had the default, and the program's search for lower electronic states.", "PBEsol": "Converged in the same way at its own lattice constant (+0.1%), with a cutoff of 420 eV. Its points began at r²SCAN+rVV10's, and it had no search of its own for other sites or paths.", "RPBE": "Converged in the same way at its own lattice constant (+3.2%), with a cutoff of 420 eV. Its points began at r²SCAN+rVV10's, and it had no search of its own for other sites or paths.", "search": "The learned potential PET-OMat-S v1.0.0, corrected to this case's 23 r²SCAN+rVV10 points, proposed the structures. From 6 unlike places it found 3 sites and traced 3 paths between sites, and 6 exchanges with one surface atom, of which DFT followed the lowest if it came within about 0.6 eV of the hops. Every energy here is DFT's, but which sites a saddle joins, and the stability of each point in other directions, rest on that corrected potential. An exchange that DFT didn't follow can still end far below the adatom's lowest site.", "left_out": "The energies have no zero-point or thermal part, and no spin–orbit coupling. The cell is neutral, and the surface has no defects but those named."}, "known_errors": ["Against 87 measured barriers on flat faces, mostly of metals, r²SCAN+rVV10's median error is 26% (0.08 eV), more often too high than too low, which misses our mark of 20%. Between cases that share an adatom or a substrate and differ by over 0.1 eV, it has the right order in 169 of 186 pairs, with a mean error of 47% of the mean difference. The measurements have errors too, and those of different laboratories sometimes differ severalfold. On the 67 that all three have, the median errors are 25% in r²SCAN+rVV10, 26% in PBEsol and 19% in RPBE.", "Against 26 measured adsorption energies of metal atoms, nearly all on metals, r²SCAN+rVV10's median error is 26% (0.53 eV; always guessing the measured median gives 15%), and it binds too strongly in 21. That misses our mark of 10%.", "A harder search from other starts, begun on another potential, was made for 24 random cases of this sort. It changed none of 31 barriers by over 0.03 eV, and 2 more had a value in only one of the searches. Rearranged structures are only met by chance, and it met one over 0.1 eV below the usual search's lowest in 1 of those cases. In one its lowest site was 1.6 eV (20%) higher.", "In 15 random cases on flat metals, two more layers with a finer k-mesh and more vacuum changed barriers by a mean of 0.01 eV (2% of their mean size) and at most 0.03 eV, and adsorption energies by a mean of 0.04 eV (1% or less of their mean size) and at most 0.14 eV. In 1 case the larger cell gave no barrier. In one more the two cells' lowest sites were unlike structures, 2.8 eV apart.", "In 11 random cases on flat metals, a wider cell changed barriers by a mean of 0.01 eV (3% of their mean size) and at most 0.07 eV, and adsorption energies by a mean of 0.04 eV (1% of their mean size) and at most 0.11 eV. In one more the two cells' lowest sites were unlike structures, 1.1 eV apart."], "meanings": "An adsorption energy is from the clean slab and the free atom, and is negative where the atom binds. A barrier for hopping is the highest saddle on the lowest route that was found from the adatom's lowest site to a copy of it, less that site's energy. A structure counts as rearranged, and not as a site, if an atom of the slab has left its place, or if the adatom lies over 2 Å below where it would touch the slab from above (by covalent radii).", "energies_eV": {"barrier for hopping, in the easiest direction": {"r²SCAN+rVV10": 0.004, "PBEsol": 0.018, "RPBE": 0.016}, "adsorption energy": {"r²SCAN+rVV10": -1.393, "PBEsol": -1.541, "RPBE": -1.056}}, "agreement_between_methods": ["The barrier for hopping spans 0.014 eV among these 3 methods, or 111% of their mean size.", "The adsorption energy spans 0.485 eV among these 3 methods, or 36% of their mean size.", "They agree on the sign of each energy that more than one of them gives."], "rates_per_second": {"about": "At 25, 100, 250 and 400 °C, for crossing one copy of that saddle from the site that its barrier counts from, by transition-state theory with no tunnelling or recrossing. Every method takes r²SCAN+rVV10's prefactors, which treat the adatom alone, on a held slab, as a quantum harmonic oscillator. The prefactors haven't been checked against measurements, and an error of 0.1 eV in a barrier changes a rate 49-fold at 25 °C and 5.6-fold at 400 °C.", "hopping, in the easiest direction": {"prefactor": "1.1e12, 1.1e12, 1.1e12, 1.1e12 (from vibrations of 0.9, 2.3 and 4.5 THz at the site, and 2.0 and 4.4 THz across the saddle)", "note": "The barrier is under 3 kT from 25 °C in r²SCAN+rVV10, PBEsol and RPBE. The motion is then no longer by separate hops, and the rate is only a scale.", "r²SCAN+rVV10": "9.6e11, 9.9e11, 1.0e12, 1.0e12", "PBEsol": "5.6e11, 6.4e11, 7.5e11, 8.2e11", "RPBE": "6.0e11, 6.8e11, 7.9e11, 8.5e11", "fastest_over_slowest": "1.7, 1.5, 1.4, 1.3"}}, "routes_in_r²SCAN+rVV10": {"barrier for hopping, in the easiest direction": "Routes of this height span the whole plane. On the corrected potential one of them has 5 moves, of 0.5, 0.4, 0.5, 0.8 and 0.7 Å, and advances by (2.6, 0.0) Å."}, "sites_and_saddles_in_r²SCAN+rVV10": {"lowest site": {"place": "a bridge", "nearest_neighbours_A": "2 Zn at 2.61, 1 Zn at 2.92, 1 Zn at 2.98", "height_over_the_clean_slab's_outermost_atom_A": 2.08, "most_displaced_atom_of_the_slab": "Zn, by 0.16 Å", "adatom's_Bader_charge_e": 0.32, "adatom's_Hirshfeld_moment_muB": 4.97, "cell's_moment_muB": 5.35, "change_in_the_work_function_eV": -0.25, "atoms_around_the_adatom_A": "Cr 0.00 0.00 0.00; Zn -1.36 -0.05 -2.23; Zn 1.37 -0.05 -2.22; Zn 0.00 2.18 -1.94; Zn 0.00 -2.27 -1.94; Zn -2.60 2.21 -2.05; Zn 2.61 2.21 -2.05; Zn -2.60 -2.31 -2.06; Zn 2.61 -2.31 -2.06"}, "saddle of the hop": {"energy_over_the_lowest_site_eV": 0.004, "place": "0.2 Å from an fcc hollow (above no atom of the second layer)", "nearest_neighbours_A": "2 Zn at 2.65, 1 Zn at 2.72", "height_over_the_clean_slab's_outermost_atom_A": 2.13, "most_displaced_atom_of_the_slab": "Zn, by 0.10 Å", "adatom's_Bader_charge_e": 0.31, "adatom's_Hirshfeld_moment_muB": 5.01, "cell's_moment_muB": 5.37, "change_in_the_work_function_eV": -0.25, "adatom's_rough_share_of_the_motion_along_the_path": 0.81, "atoms_around_the_adatom_A": "Cr 0.00 0.00 0.00; Zn -1.34 0.56 -2.21; Zn 1.35 0.56 -2.21; Zn 0.00 -1.73 -2.10; Zn 0.00 2.78 -2.03; Zn -2.60 -1.71 -2.08; Zn 2.60 -1.71 -2.07"}}, "clean_surface": {"work_function_eV": {"r²SCAN+rVV10": 3.97, "PBEsol": 3.94, "RPBE": 3.68}, "top_layer's_d_band_centre_from_the_Fermi_level_eV": {"r²SCAN+rVV10": {"Zn": -7.55}}}, "free_atom": {"moment_muB": {"r²SCAN+rVV10": 6.0, "PBEsol": 6.0, "RPBE": 6.0}}, "run_times": ["r²SCAN+rVV10 relaxation of a bulk metal in the DFT code (2 atoms): 10 s on 8 vCPUs (AMD EPYC).", "r²SCAN+rVV10 relaxation of a clean slab (64 atoms): 138 s on 16 vCPUs (AMD EPYC).", "search for sites and paths on the learned potential PET-OMat-S v1.0.0 (65 atoms): 131 s on 8 vCPUs (Intel Xeon).", "r²SCAN+rVV10 single points that steer the search in the DFT code, 7 runs (65 atoms): 10 to 20 s each on one H100.", "search for sites and paths on the learned potential PET-OMat-S v1.0.0, corrected to the DFT points so far, 5 runs (65 atoms): 66 to 291 s each on 8 vCPUs (AMD EPYC, Intel Xeon).", "r²SCAN+rVV10 points that settle a minimum, and its search for lower states, in the DFT code, 3 runs (65 atoms): 26 to 38 s each on one H100.", "r²SCAN+rVV10 points that settle a saddle, and its search for lower states, in the DFT code, 3 runs (65 atoms): 35 to 59 s each on one H100.", "r²SCAN+rVV10 single point of a clean slab, with the search for lower states, in the DFT code (64 atoms): 334 s on 16 vCPUs (AMD EPYC 9755).", "r²SCAN+rVV10 states of a free atom in the DFT code (1 atoms): 31 s on 8 vCPUs (AMD EPYC).", "r²SCAN+rVV10 single points for the adatom's vibrations in the DFT code, 2 runs (65 atoms): 30 s each on one H100.", "PBEsol relaxation of a bulk metal in the DFT code (2 atoms): 8 s on 8 vCPUs (AMD EPYC).", "PBEsol relaxation of a clean slab, 2 runs (64 atoms): 14 to 156 s each on 16 vCPUs (AMD EPYC).", "PBEsol single point of a clean slab, with the search for lower states, in the DFT code (64 atoms): 84 s on 16 vCPUs (AMD EPYC).", "PBEsol states of a free atom in the DFT code (1 atoms): 10 s on 8 vCPUs (AMD EPYC).", "PBEsol points that settle a minimum, and its search for lower states, in the DFT code, 3 runs (65 atoms): 24 to 60 s each on one H100.", "PBEsol points that settle a saddle, and its search for lower states, in the DFT code, 2 runs (65 atoms): 29 to 31 s each on one H100.", "RPBE relaxation of a bulk metal in the DFT code (2 atoms): 8 s on 8 vCPUs (AMD EPYC).", "RPBE relaxation of a clean slab, 2 runs (64 atoms): 20 to 102 s each on 16 vCPUs (AMD EPYC, Intel Xeon).", "RPBE single point of a clean slab, with the search for lower states, in the DFT code (64 atoms): 134 s on 16 vCPUs (Intel Xeon).", "RPBE states of a free atom in the DFT code (1 atoms): 10 s on 8 vCPUs (AMD EPYC).", "RPBE points that settle a minimum, and its search for lower states, in the DFT code, 3 runs (65 atoms): 23 to 32 s each on one H100.", "RPBE points that settle a saddle, and its search for lower states, in the DFT code, 2 runs (65 atoms): 29 to 39 s each on one H100."]}